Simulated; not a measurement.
{"formula": "TaNb", "space_group": "Fd-3m", "property": "orbital make-up of the electronic states", "method": {"name": "r²SCAN, with Löwdin's projections of the states", "program": "our DFT code", "known_error": "In our tests on 61 crystals, our DFT code and VASP agreed within 0.05 eV on a centre and 1 point on a share nine times in ten, but another choice of orbitals often changes a share by 10 to 60% of itself, and typically moves a centre by 0.1 eV, or by 0.3 for an early metal's d and 0.7 for a metal's p."}, "notes": ["Our DFT code projects the states on free atoms' orbitals, made orthogonal by Löwdin's method, and our own script averages over energy, so counts and shares are approximate.", "A shell's centre is the mean energy of the middle 80% of its filled states, over all its element's atoms, and its marks are the means around their 10% and 90% points. Its count includes its share of the bonds, so a formally empty shell has one too.", "Energies are from the Fermi level, and states are counted down to −17 eV. A shell may have gaps between its marks, so its centre is a mean and needn't be a level. Weight in a distant band can pull a mark far out, and the centre too.", "Densities of states are of both spins, and are converged to about 5%, except beside narrow peaks and in dips. Those at the Fermi level are averaged over about 0.1 eV, so beside a steep edge they take in its tail.", "The rest of the states lies in shells that aren't named, such as most elements' outer s, or in no orbital, as between the atoms. Most metals' empty p shells aren't projected on, so their neighbours' counts and shares take in part of that weight.", "These states are calculated without spin–orbit coupling, which would split Ta 5d."], "values": {"filled_shells": {"Ta 5d": {"electrons_per_atom": 4.0, "centre_eV": -1.64, "lower_mark_eV": -3.4, "upper_mark_eV": -0.3}, "Nb 4d": {"electrons_per_atom": 4.3, "centre_eV": -1.68, "lower_mark_eV": -3.6, "upper_mark_eV": -0.3}}, "states_at_the_fermi_level_per_eV_per_atom": 1.32, "mean_states_per_eV_per_atom_in_ranges_from_the_fermi_level": {"−1.5 to 0 eV": 1.56, "−0.3 to 0 eV": 1.71, "0 to 0.3 eV": 1.14, "0 to 1.5 eV": 0.62}, "shares_at_the_fermi_level_percent": {"Ta 5d": 43, "Nb 4d": 42, "the rest": 15}, "states_at_the_fermi_level_per_eV_per_atom_of_its_element": {"Ta 5d": 1.13, "Nb 4d": 1.11}}, "structure": {"origin_choice": 2, "cell": {"a": 6.61}, "sites": [["Ta", "8a", 0.125, 0.125, 0.125], ["Nb", "8b", 0.375, 0.375, 0.375]], "relaxed_in": "r²SCAN", "starting_structure": "a calculated one from the Open Quantum Materials Database"}, "ground_state": {"method": "r²SCAN", "program": "our DFT code", "energy_above_hull_meV_per_atom": 10, "magnetic_order": "none"}, "notes_on_the_results": {"notes": ["Within 1.5 eV of the Fermi level the density of states, per eV and atom and averaged over about 0.1 eV, is highest (2.24) at −1.45 eV. It stays above half of that from −1.68 to +0.18 eV, which reaches beyond those 1.5 eV. Within 1.5 eV of the Fermi level it is lowest (0.31) at +1.45 eV."]}, "run_times": {"this_property": ["Our DFT code, r²SCAN single point with density of states (4 atoms, 9×9×9 k-mesh, 17×17×17 k-mesh for the density of states): 10 s on 4 vCPUs (Intel Xeon)."]}}